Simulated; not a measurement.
{"formula": "K2Co3Se4", "space_group": "Fmmm", "property": "magnetic ordering temperature, exchange couplings and magnons", "method": {"name": "r²SCAN fit to collinear orders' energies, with a classical Monte Carlo", "program": "The DFT code and UppASD 6.0.2", "known_error": "On insulators in our tests, it came within a quarter of the measured ordering temperature for 8 of 17, and was mostly too high."}, "notes": ["These values belong to the calculated collinear order, which may well not be the real one, and another order would have others.", "The couplings are from the energies of collinear orders, with the relaxed crystal held. 15 runs were made, in cells of up to 18 atoms. The k-meshes have 24 to 48 points.", "The Curie–Weiss temperature is much rougher than an ordering temperature, and can have the wrong sign where couplings compete.", "A coupling's neighbours are the number of such pairs that an atom of its first site has, on average.", "With the same couplings, quantum spins S would have mean-field and Curie–Weiss temperatures (S + 1)/S times as large as these classical ones.", "An element's sites are numbered as they come in the structure.", "The remaining notes are on the crystal's structure and ground state.", "r²SCAN can choose the wrong magnetic order, or give one to a crystal that really has none."], "caution": "Some of these results are doubtful; see the notes after them.", "structure": {"cell": {"a": 5.926, "b": 10.195, "c": 13.732}, "sites": [["K", "8i", 0, 0, 0.3495], ["Co", "4a", 0, 0, 0], ["Co", "8e", 0.25, 0.25, 0], ["Se", "16m", 0, 0.1663, 0.1149]], "relaxed_in": "r²SCAN", "starting_structure": "a calculated one from the Alexandria database"}, "values": {"neel_temperature_K": 170, "mean_field_temperature_K": 367, "curie_weiss_temperature_K": 365, "model_keeps_the_order": true, "magnon_bandwidth_meV": 285, "mean_spins_with_what_they_induce_μB": {"Co1": 1.0, "Co2": 1.0}, "chief_couplings": [{"pair": "Co1–Co2", "distance_Å": 2.95, "neighbours": 4, "spins": "parallel", "J_meV": 22.8}, {"pair": "Co1–Co2", "distance_Å": 5.12, "neighbours": 4, "spins": "parallel", "J_meV": 0.9}, {"pair": "Co2–Co2", "distance_Å": 2.96, "neighbours": 2, "spins": "parallel", "J_meV": 21.8}, {"pair": "Co2–Co2", "distance_Å": 5.1, "neighbours": 2, "spins": "parallel", "J_meV": 0.8}, {"pair": "Co2–Co2", "distance_Å": 5.9, "neighbours": 2, "spins": "parallel", "J_meV": 0.27}, {"pair": "Co2–Co2", "distance_Å": 6.87, "neighbours": 2, "spins": "opposed", "J_meV": -0.23}, {"pair": "Co1–Co1", "distance_Å": 5.9, "neighbours": 4, "spins": "parallel", "J_meV": 0.7}]}, "ground_state": {"method": "r²SCAN", "program": "dft", "energy_above_hull_meV_per_atom": 72, "magnetic_order": "antiferromagnetic", "kind_of_order_is_decided_in_this_method": false}, "notes_on_the_results": {"notes": ["They are fitted to E = −Σ J e·e over pairs of unit vectors, so a positive J favours parallel spins. There are 8 couplings, out to 6.9 Å, which take in those of longer bonds. Of the couplings, 1 is too small to tell from none, and taken as none. The fit has no separate term for 2 bonds within that reach, the shortest at 5.93 Å, so their couplings are either missing or taken in by others. The fit misses the energies by 0.11 meV per spin, where those energies span 63 meV per spin.", "All of one atom's couplings add up to: Co1 +97.5, Co2 +93.7 meV. In such a sum each counts as positive where it favours this order. In the model, parallel spins lie 0.30 meV per spin above this order, with the structure held.", "In the model this order is stable against every small turn, so no spiral, canting or other order lies lower.", "In one direction its order has next to no stiffness, since its layers or chains are hardly coupled or since couplings cancel, and a lone layer or chain of such spins never quite orders. So the Monte Carlo's figure is only an estimate: the temperature at which the order spreads across the finite sample that was simulated, or across one of its layers. Whether and where the real crystal orders would depend on its anisotropy and on quantum fluctuations, which are left out.", "The magnons are from linear spin-wave theory without anisotropy, and a softer mode lies below the long waves, so no speed is given for them.", "The remaining notes are on the crystal's structure and ground state.", "The crystal lies 72 meV per atom above another structure of this formula, one from our own calculations in space group Ibam.", "The magnetic order is undecided, since the lowest states are too close to rank with confidence.", "The gap depends on the order: in r²SCAN and on the same k-points, another state, with a net moment of 3.0 μB per formula unit, has a gap that is 0.19 eV narrower.", "Without a U, the gap in r²SCAN of a compound with moments on an open d shell can be several times too narrow."]}, "run_times": {"this_property": ["r²SCAN single point, 12 runs (spin-polarised): from 21 s (9 atoms, 48 k-points) to 67 s (18 atoms, 24 k-points) on 4 vCPUs (Intel Xeon), summing to 8.2 min.", "r²SCAN single point, 3 runs (18 atoms, 24 k-points, spin-polarised): 15 to 38 s each on 16 vCPUs (Intel Xeon), summing to 77 s.", "UppASD, classical Heisenberg Monte Carlo temperature scan with the model's ground state and spin waves (6 spins and 36 couplings per cell, supercells of some thousands of spins): 39 s on 16 vCPUs (AMD EPYC).", "Together these used 64 vCPU-minutes."]}}